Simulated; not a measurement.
{"formula": "Sc6CoRh5", "space_group": "Cmmm", "property": "plasma frequency and Fermi velocity", "method": {"name": "r²SCAN", "program": "The DFT code and BoltzTraP2 26.3.1", "known_error": "In our tests on 28 metals, its plasma frequencies missed the measured ones by 13% in the median and were mostly too high, most of all in the magnets Fe and FeSn, at 1.7 and 2.6 times the measured."}, "notes": ["BoltzTraP2 interpolated the bands from 1222 irreducible k-points. The sums over the Fermi surface are at 300 K, without spin–orbit coupling. The plasma frequency is Drude's, unscreened. All electrons are taken to have one mean free path λ, which isn't calculated. Correlations that make electrons heavier are left out.", "These are the figures of the magnetic order that is given, and can change much with that order.", "The remaining notes are on the crystal's structure and ground state.", "r²SCAN puts the magnetic metals Cr, Fe and Co too low in energy beside many of their compounds, so one that has been made can seem unstable, most of all where that element is among its competing phases.", "r²SCAN can give a metal moments that are too large, or that the real one lacks, and can choose the wrong order."], "structure": {"cell": {"a": 4.525, "b": 13.575, "c": 6.41}, "sites": [["Sc", "4k", 0, 0, 0.2465], ["Sc", "8n", 0, 0.3347, 0.248], ["Co", "2b", 0.5, 0, 0], ["Rh", "2c", 0.5, 0, 0.5], ["Rh", "4i", 0, 0.1663, 0], ["Rh", "4j", 0, 0.1672, 0.5]], "relaxed_in": "r²SCAN", "starting_structure": "a calculated one from the Alexandria database"}, "values": {"plasma_frequency_eV": 3.47, "rms_fermi_velocity_1e5_m_per_s": 5.38, "resistivity_times_mean_free_path_1e-16_ohm_m2": 23.8, "lowest_plasma_frequency_eV": 3.41, "highest_plasma_frequency_eV": 3.57, "resistivity_times_mean_free_path_along_best_axis_1e-16_ohm_m2": 23.0, "resistivity_times_mean_free_path_along_worst_axis_1e-16_ohm_m2": 25.4, "spin_polarisation_of_current_percent": 13}, "ground_state": {"method": "r²SCAN", "program": "dft", "energy_above_hull_meV_per_atom": 3, "magnetic_order": "ferromagnetic"}, "notes_on_the_results": {"notes": ["The plasma frequency is 3.57 eV along a, 3.43 along c and 3.41 along b, with a root mean square of 3.47.", "The resistivity times λ is 23.0 × 10⁻¹⁶ Ω m² along a, 23.2 along c and 25.4 along b, with a harmonic mean of 23.8.", "The mean plasma frequency is 2.60 eV for the majority spin and 2.29 eV for the minority spin, which add in squares. In these sums the two spins have 0.18 and 0.08 states per eV and atom, with root-mean-square velocities of 4.85 and 6.43 × 10⁵ m/s. With one relaxation time, the current's spin polarisation is 13%, in favour of the majority spin."]}, "run_times": {"this_property": ["r²SCAN single point with band energies, 9 runs (12 atoms, 432 k-points, spin-polarised): from 29 s (bands at 80 k-points) to 52 s (bands at 320 k-points) on 16 vCPUs (AMD EPYC), summing to 6.2 min.", "BoltzTraP2, band interpolation and Boltzmann transport, 4 runs (12 atoms): from 6 s (14 bands, 80 irreducible k-points) to 14 s (15 bands, 1,222 irreducible k-points) on 4 vCPUs (AMD EPYC), summing to 40 s.", "Together these used 1.7 vCPU-hours."]}}